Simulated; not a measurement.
{"formula": "CaPtO3", "space_group": "P6_322", "property": "orbital make-up of the electronic states", "method": {"name": "r²SCAN, with Löwdin's projections of the states", "program": "our DFT code", "known_error": "In our tests on 61 crystals, our DFT code and VASP agreed within 0.05 eV on a centre and 1 point on a share nine times in ten, but another choice of orbitals often changes a share by 10 to 60% of itself, and typically moves a centre by 0.1 eV, or by 0.3 for an early metal's d and 0.7 for a metal's p."}, "notes": ["Our DFT code projects the states on free atoms' orbitals, made orthogonal by Löwdin's method, and our own script averages over energy, so counts and shares are approximate.", "A shell's centre is the mean energy of the middle 80% of its filled states, over all its element's atoms, and its marks are the means around their 10% and 90% points. Its count includes its share of the bonds, so a formally empty shell has one too.", "What a shell has below the lowest energy that is counted, as in the 2s bands of N, O and F, is left out, so its count can be short.", "Energies are from the valence-band top, and states are counted down to −12 eV. A shell may have gaps between its marks, so its centre is a mean and needn't be a level. Weight in a distant band can pull a mark far out, and the centre too.", "The shares of the highest filled and the lowest empty state are means over any states that are degenerate with them. Those within 0.3 eV can differ, since a flatter band nearby can outweigh that state.", "The rest of the states lies in shells that aren't named, such as most elements' outer s, or in no orbital, as between the atoms. Most metals' empty p shells aren't projected on, so their neighbours' counts and shares take in part of that weight.", "The empty d shell of Ca is projected on for the shares, and not for the counts.", "The d shell of Ca is wide enough to take in part of the neighbours' states, so its weight in the filled states can be too high.", "These states are calculated without spin–orbit coupling, which would split Pt 5d.", "The remaining notes are on the crystal's structure and ground state.", "In our tests on compounds of Rh, Ir, Pd, Pt or Au with oxygen or a halogen, the gap in r²SCAN was typically 30 to 50% narrower than HSE06's, which may itself be too wide.", "With spin–orbit coupling a gap in r²SCAN is usually too narrow, so it needn't be nearer the real one than the gap without."], "values": {"filled_shells": {"Pt 5d": {"electrons_per_atom": 7.6, "centre_eV": -3.96, "lower_mark_eV": -6.6, "upper_mark_eV": -0.6}, "O 2p": {"electrons_per_atom": 5.0, "centre_eV": -3.47, "lower_mark_eV": -6.3, "upper_mark_eV": -1.0}}, "shares_within_0.3_eV_of_the_valence_band_top_percent": {"O 2p": 55, "Pt 5d": 40, "Ca 3d": 2, "the rest": 2}, "shares_within_0.3_eV_of_the_conduction_band_bottom_percent": {"Pt 5d": 45, "O 2p": 40, "Ca 3d": 6, "the rest": 8}, "shares_of_the_highest_filled_state_percent": {"O 2p": 56, "Pt 5d": 41, "Ca 3d": 1, "the rest": 2}, "shares_of_the_lowest_empty_state_percent": {"Pt 5d": 46, "O 2p": 38, "Ca 3d": 4, "the rest": 11}}, "structure": {"cell": {"a": 5.369, "c": 5.508}, "sites": [["Ca", "2c", "1/3", "2/3", 0.25], ["Pt", "2b", 0, 0, 0.25], ["O", "6g", 0.722, 0, 0]], "relaxed_in": "r²SCAN", "starting_structure": "a calculated one from the Alexandria database"}, "ground_state": {"method": "r²SCAN", "program": "our DFT code", "energy_above_hull_meV_per_atom": 82, "magnetic_order": "none"}, "notes_on_the_results": {"notes": ["The remaining notes are on the crystal's structure and ground state.", "The crystal lies 82 meV per atom above another structure of this formula, a measured one (COD 9010961) in space group Cmcm."]}, "run_times": {"this_property": ["Our DFT code, r²SCAN single point with density of states, 2 runs (10 atoms, 180 k-points, 1,440-point k-mesh for the density of states): 11 to 13 s each on 16 vCPUs (AMD EPYC).", "Of these, the runs added for the analysis of the shells (methods run: r²SCAN) used 3.5 vCPU-minutes.", "Of these, the runs added for the analysis of the band edges (methods run: r²SCAN) used 2.9 vCPU-minutes.", "A calculation may also rest on runs that weren't added for it."]}}